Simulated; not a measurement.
{"material": "P4/nmm CuMnAs(001) on P4/mmm TiAlN₂(001) [rock salt (100)]", "family": "joints between two conductors", "design": {"substrate": "TiAlN2", "film": "CuMnAs", "fit": 1}, "method": "One abrupt interface between two stoichiometric slabs in vacuum, at 0 K, with the film strained to the substrate. Indices are on the axes of each space group's standard setting. Each crystal was relaxed beforehand in r²SCAN+rVV10 in VASP. The learned potential PET-MAD ranked its faces and endings, and with D3 chose the arrangement, and but for magnetic metals and some other magnets set the film's thinning and inner displacements and each slab's far face, which DFT holds as they are. r²SCAN+rVV10 in our DFT code (PAW, 480 eV, dipole correction) relaxed up to 6 Å on each side of the interface, and the same atoms of each slab alone, for up to three pairs of endings. The values are those of the pair with the highest work of separation less the cost of its two cuts, which is the potential's less what the bare slabs gain in DFT.", "check_against_measurements": {"summary": "The works were compared with published values for 30 pairs. The 6 pairs of solid elements, whose values rest on estimated surface energies, were 0.27 J/m² off (root mean square), but the 24 of a metal on a carbide, nitride or boride, mostly measured as liquid drops and then raised by 28% (the median by which the solid metals' calculated surface energies exceed their liquids' measured surface tensions), were 1.3 J/m² too high on average, and their differences hardly beat predicting none (1.15 against 1.26 J/m²). The work functions of 41 faces, nearly all of elements, were 0.31 eV off, and 0.11 eV too low on average. Works between other compounds, and the distance, are unchecked. About a fifth of the library was added after this comparison: most of its magnets, ordered alloys and semimetals, every crystal of over 24 atoms, and those with Pr, Nd or a noble gas.", "properties": {"work of separation": {"bar": "missed, with an error in a change of 1.18 J/m², against a bar of 0.45 and 1.44 for predicting no change", "least_change_taken_as_resolved": "1.45 J/m²"}, "contact potential": {"bar": "missed, with an error in a change of 0.41 eV, against a bar of 0.30 and 0.82 for predicting no change", "least_change_taken_as_resolved": "0.45 eV"}}}, "warnings": ["r²SCAN often makes a magnetic metal's moments too large, as it may CuMnAs's.", "Under this face, TiAlN₂'s ordered cell has planes with unlike shares of Al and Ti, where a random alloy's are alike. So its bare levels and the values belong to this ordering and ending, and needn't be the alloy's.", "TiAlN₂ is a small ordered cell, which stands for a crystal whose mixed atoms are usually disordered.", "Nothing tests how far the two crystals would react in time, or whether this interface could be grown. Other faces, endings or oxygen contents can give very different values."], "caution": "Some of these results are doubtful; see the notes after them.", "substrate": {"formula": "TiAlN2", "space_group": "P4/mmm", "lattice_lengths_A": [2.923, 2.923, 4.207], "face": "(001)", "cells_in_the_ending": 1, "outer_planes_before_relaxing": "AlN, TiN at 2.1 Å", "on_the_relaxed_bare_face": "each element's outermost atom lies at a depth of 0.0 Å for N, 0.1 Å for Al and 2.2 Å for Ti", "bare_work_function_eV": 2.56}, "film": {"formula": "CuMnAs", "space_group": "P4/nmm", "lattice_lengths_A": [3.777, 3.777, 6.269], "face": "(001)", "cells_in_the_ending": 1, "outer_planes_before_relaxing": "Cu₂, As at 1.7 Å, Mn at 2.1 Å", "on_the_relaxed_bare_face": "each element's outermost atom lies at a depth of 0.0 Å for Cu, 1.6 Å for As and 2.0 Å for Mn", "space_group_note": "The group is that without the spins. The cell was relaxed in a magnetic order of lower symmetry.", "note": "The lattice lengths are the unstrained crystal's, and the bare levels the strained film's.", "bare_work_function_eV": 4.86}, "fit": "5 cells of CuMnAs(001) on 8 of TiAlN₂(001), with [2-10] along [110], in 68.4 Å² and 156 atoms; the film is strained by −2.1% and −2.1% in the plane and +2.3% along its normal", "values": {"work_of_separation_J_per_m2": 2.45, "shortest_distance_across_A": 2.39, "contact_potential_eV": 2.3}, "standard_errors": {"work_of_separation_J_per_m2": 0.29, "contact_potential_eV": 0.69, "shortest_distance_across_A": 0.11}, "definitions": {"work_of_separation_J_per_m2": "The energy to part the interface into two relaxed slabs, with the film still strained.", "shortest_distance_across_A": "The shortest distance between an atom of the substrate and one of the film.", "contact_potential_eV": "The film's work function less the substrate's, on the bare faces that join.", "standard_errors": "Rough allowances for tied endings, a field in a slab, charge in r²SCAN's bands or a semimetal's gap on the k-mesh. They aren't statistical, and leave out the method's own error."}, "search": ["the learned potential PET-MAD, with D3's dispersion, relaxed 32 placings of 4 pairs of endings, and has a work of separation of 1.57 J/m² for this one", "TiAlN₂ ends, before relaxing and in one cell of its face, in AlN, TiN at 2.1 Å", "CuMnAs ends, before relaxing and in one cell of its face, in Cu₂, As at 1.7 Å, Mn at 2.1 Å", "TiAlN₂'s indices are on its ordered cell's axes, and its (001) is the (100) face of its parent rock salt", "the potential has no spin, and was given Ti in place of Mn", "in the search, magnetic CuMnAs kept its bulk's structure throughout"], "other_endings": ["in the same DFT with TiAlN₂ ending in TiN, AlN at 2.1 Å, which ranks 0.24 J/m² behind: contact potential +3.22 eV and work of separation 2.22 J/m², with a bare work function of 1.64 eV for TiAlN₂ and Cu–N nearest across (its joined cell's furthest atom, of N, moved 0.21 Å)", "in the same DFT with TiAlN₂ ending in TiN, AlN at 2.1 Å and CuMnAs ending in As, Mn at 0.5 Å, Mn at 2.5 Å, As at 3.0 Å, which ranks 0.65 J/m² behind: contact potential +3.69 eV and work of separation 1.87 J/m², with a bare work function of 1.64 eV for TiAlN₂, a bare work function of 5.33 eV for CuMnAs and As–Ti nearest across (its joined cell's furthest atom, of Ti, moved 0.45 Å)", "another pair of endings ties with the first, in this ranking or in the potential's alone, so its values could have come first"], "bonding": "shortest distance across 2.39 Å (Cu–Al, the film's atom first); contacts within 1.17 times their covalent radii and 0.7 Å of both atoms' shortest: Cu–Al 23.4 per nm² at 2.39–2.95 Å", "magnetism": ["bulk CuMnAs is antiferromagnetic, with 4.0 µB on Mn, which came lowest from 8 collinear starts in VASP's r²SCAN before it was relaxed, by 18 meV for each magnetic atom; longer and non-collinear orders weren't tried, and the real crystal's may differ", "in our DFT code's spheres, which differ from VASP's, its magnetic atoms nearest the interface have 3.8 to 3.9 µB on Mn, against 3.8 µB on Mn at the bare face; inside the slab they have 3.8 to 3.9 µB on Mn", "CuMnAs's cells are counted as magnetic ones, and its slab's moments needn't cancel", "with spins started as in the bulk, the joined cell has 0.2 µB, and its parts 2.1"], "moments_of_the_structures_atoms_bohr_magnetons": [0.0, -0.0, 0.0, 0.0, 0.0, 0.0, 0.0, -0.0, 0.0, 0.0, 0.0, -0.0, 0.0, -0.0, 0.0, 0.0, 0.0, 0.0, -0.0, -0.0, 0.0, -0.0, -0.0, -0.0, 0.0, -0.0, 0.0, 0.0, 0.0, 0.0, -0.0, -0.0, -0.0, -0.0, -0.0, -0.01, 0.0, -0.0, 0.0, 0.0, 0.0, 0.0, -0.0, -0.0, -0.0, -0.0, -0.0, -0.01, 0.0, -0.0, 0.0, 0.0, 0.0, 0.0, 0.0, 0.0, 0.01, -0.0, 0.0, 0.01, 0.0, -0.0, 0.0, 0.0, 0.0, 0.0, 0.0, 0.0, 0.01, 0.0, 0.0, 0.01, 0.0, -0.0, 0.0, 0.0, 0.0, 0.0, -0.0, -0.0, 0.0, -0.0, -0.0, -0.01, 0.0, -0.0, 0.0, 0.0, 0.0, 0.0, -0.0, -0.0, 0.0, -0.0, -0.0, -0.01, -0.08, 4.0, -3.89, 0.04, 0.01, 0.01, 0.0, 3.9, -3.89, 0.01, -0.01, 0.01, -0.08, 4.0, -3.89, 0.04, 0.01, 0.01, 0.0, 3.86, -3.89, -0.0, -0.01, -0.02, -0.08, 4.0, -3.89, 0.04, 0.01, 0.01, 0.0, 3.85, -3.9, 0.0, -0.01, -0.01, -0.08, 4.0, -3.89, 0.04, 0.01, 0.01, 0.0, 3.9, -3.81, 0.01, -0.01, -0.01, -0.08, 4.0, -3.89, 0.04, 0.01, 0.01, 0.0, 3.83, -3.9, -0.0, 0.0, -0.02], "structure": {"cell_A": [[5.847, 5.847, 0.0], [-5.847, 5.847, 0.0], [0.0, 0.0, 38.4]], "symbols": "Ti N Al N Ti N Al N Ti N Al N Ti N Al N Ti N Al N Ti N Al N Ti N Al N Ti N Al N Ti N Al N Ti N Al N Ti N Al N Ti N Al N Ti N Al N Ti N Al N Ti N Al N Ti N Al N Ti N Al N Ti N Al N Ti N Al N Ti N Al N Ti N Al N Ti N Al N Ti N Al N Ti N Al N As Mn Mn As Cu Cu As Mn Mn As Cu Cu As Mn Mn As Cu Cu As Mn Mn As Cu Cu As Mn Mn As Cu Cu As Mn Mn As Cu Cu As Mn Mn As Cu Cu As Mn Mn As Cu Cu As Mn Mn As Cu Cu As Mn Mn As Cu Cu", "substrate_atoms": 96, "positions_from_the_learned_potential_A": [[-1.47, 4.38, 7.24], [2.92, 8.77, 7.19], [-2.92, 2.92, 9.24], [-1.46, 4.39, 9.24], [-1.46, 4.39, 11.32], [2.92, 8.77, 11.32], [-2.92, 2.92, 13.42], [-1.46, 4.39, 13.4], [-1.47, 4.38, 15.54], [-2.92, 2.93, 15.45], [2.95, 8.71, 17.75], [-1.47, 4.38, 17.59], [-1.47, 7.31, 7.24], [-2.93, 5.85, 7.19], [-2.92, 5.85, 9.24], [-1.46, 7.31, 9.24], [-1.46, 7.31, 11.32], [-2.92, 5.85, 11.32], [-2.92, 5.85, 13.42], [-1.46, 7.31, 13.39], [-1.47, 7.31, 15.53], [-2.92, 5.84, 15.45], [-2.99, 5.78, 17.8], [-1.43, 7.32, 17.57], [1.46, 1.46, 7.24], [5.84, 5.85, 7.19], [-5.85, 5.85, 9.24], [1.46, 1.46, 9.24], [1.46, 1.46, 11.32], [0.0, 0.0, 11.32], [0.0, 0.0, 13.43], [-4.39, 7.31, 13.38], [-4.37, 7.31, 15.55], [5.84, 5.85, 15.47], [5.79, 5.9, 17.72], [-4.38, 7.31, 17.52], [1.46, 4.38, 7.24], [-0.01, 2.92, 7.19], [0.0, 2.92, 9.24], [1.46, 4.39, 9.24], [1.46, 4.39, 11.32], [-0.0, 2.92, 11.32], [0.01, 2.92, 13.42], [1.46, 4.39, 13.39], [1.47, 4.37, 15.53], [0.0, 2.93, 15.46], [0.06, 2.97, 17.78], [1.46, 4.4, 17.57], [1.46, 7.31, 7.24], [-0.01, 5.85, 7.19], [0.0, 5.85, 9.24], [1.46, 7.31, 9.24], [1.46, 7.31, 11.32], [-0.0, 5.85, 11.32], [-0.0, 5.85, 13.43], [1.46, 7.31, 13.38], [1.47, 7.31, 15.52], [-0.0, 5.84, 15.47], [-0.03, 5.89, 17.69], [1.47, 7.31, 17.48], [1.46, 10.23, 7.24], [-0.01, 8.77, 7.19], [0.0, 8.77, 9.24], [1.46, 10.23, 9.24], [1.46, 10.23, 11.32], [-0.0, 8.77, 11.32], [0.0, 8.77, 13.42], [1.46, 10.23, 13.39], [-4.38, 4.39, 15.53], [-0.0, 8.77, 15.46], [0.06, 8.79, 17.72], [1.46, 10.21, 17.57], [4.38, 4.38, 7.24], [2.92, 2.92, 7.19], [-2.92, 8.77, 9.24], [4.38, 4.39, 9.24], [4.39, 4.39, 11.32], [2.92, 2.92, 11.32], [-2.92, 8.77, 13.42], [4.39, 4.39, 13.4], [-1.47, 10.22, 15.54], [-2.92, 8.77, 15.43], [-2.86, 8.7, 17.86], [4.38, 4.38, 17.59], [4.38, 7.31, 7.24], [2.92, 5.85, 7.19], [2.92, 5.85, 9.24], [4.38, 7.31, 9.24], [4.39, 7.31, 11.32], [2.92, 5.85, 11.32], [2.93, 5.84, 13.42], [-1.46, 1.46, 13.39], [-1.46, 1.47, 15.53], [2.93, 5.84, 15.46], [2.87, 5.81, 17.73], [-1.47, 1.48, 17.57], [-3.41, 5.04, 31.21], [-2.24, 2.7, 30.73], [-3.41, 5.04, 28.67], [-2.24, 2.7, 28.19], [-1.66, 4.45, 26.49], [1.85, 9.13, 26.49], [-3.41, 5.04, 24.8], [-2.24, 2.7, 24.31], [-3.41, 5.04, 22.26], [-2.24, 2.7, 21.77], [-1.66, 4.45, 20.08], [1.85, 9.13, 20.08], [0.1, 3.87, 31.21], [1.27, 1.53, 30.73], [0.1, 3.87, 28.67], [1.27, 1.53, 28.19], [1.85, 3.28, 26.49], [-0.49, 2.12, 26.49], [0.1, 3.87, 24.8], [1.27, 1.53, 24.31], [0.1, 3.87, 22.26], [1.27, 1.53, 21.77], [1.85, 3.28, 20.08], [-0.49, 2.12, 20.08], [1.27, 7.38, 31.21], [2.44, 5.04, 30.73], [1.27, 7.38, 28.67], [2.44, 5.04, 28.19], [3.02, 6.79, 26.49], [0.68, 5.62, 26.49], [1.27, 7.38, 24.8], [2.44, 5.04, 24.31], [1.27, 7.38, 22.26], [2.44, 5.04, 21.77], [3.02, 6.79, 20.08], [0.68, 5.62, 20.08], [4.77, 6.21, 31.21], [0.1, 9.72, 30.73], [4.77, 6.21, 28.67], [0.1, 9.72, 28.19], [-5.16, 5.62, 26.49], [4.19, 4.45, 26.49], [4.77, 6.21, 24.8], [0.1, 9.72, 24.31], [4.77, 6.21, 22.26], [0.1, 9.72, 21.77], [-5.16, 5.62, 20.08], [4.19, 4.45, 20.08], [-2.24, 8.55, 31.21], [-1.07, 6.21, 30.73], [-2.24, 8.55, 28.67], [-1.07, 6.21, 28.19], [-0.49, 7.96, 26.49], [-2.83, 6.79, 26.49], [-2.24, 8.55, 24.8], [-1.07, 6.21, 24.31], [-2.24, 8.55, 22.26], [-1.07, 6.21, 21.77], [-0.49, 7.96, 20.08], [-2.83, 6.79, 20.08]], "relaxed_positions_A": [[-1.47, 4.38, 7.24], [2.92, 8.77, 7.19], [-2.92, 2.92, 9.24], [-1.46, 4.39, 9.24], [-1.46, 4.39, 11.32], [2.92, 8.77, 11.32], [-2.89, 2.93, 13.5], [-1.44, 4.39, 13.4], [-1.39, 4.43, 15.72], [-2.86, 2.94, 15.49], [3.0, 8.79, 17.67], [-1.38, 4.27, 17.61], [-1.47, 7.31, 7.24], [-2.93, 5.85, 7.19], [-2.92, 5.85, 9.24], [-1.46, 7.31, 9.24], [-1.46, 7.31, 11.32], [-2.92, 5.85, 11.32], [-2.9, 5.86, 13.47], [-1.43, 7.32, 13.4], [-1.43, 7.3, 15.72], [-2.88, 5.87, 15.42], [-4.26, 5.84, 18.58], [-1.37, 7.48, 17.62], [1.46, 1.46, 7.24], [5.84, 5.85, 7.19], [-5.85, 5.85, 9.24], [1.46, 1.46, 9.24], [1.46, 1.46, 11.32], [0.0, 0.0, 11.32], [0.02, 0.01, 13.48], [-4.36, 7.32, 13.39], [-4.33, 7.33, 15.75], [5.89, 5.86, 15.43], [4.53, 5.9, 18.65], [-4.3, 7.47, 17.62], [1.46, 4.38, 7.24], [-0.01, 2.92, 7.19], [0.0, 2.92, 9.24], [1.46, 4.39, 9.24], [1.46, 4.39, 11.32], [0.0, 2.92, 11.32], [0.04, 2.93, 13.48], [1.49, 4.39, 13.39], [1.52, 4.4, 15.75], [0.06, 2.94, 15.44], [0.09, 2.97, 18.01], [1.56, 4.26, 17.63], [1.46, 7.31, 7.24], [-0.01, 5.85, 7.19], [0.0, 5.85, 9.24], [1.46, 7.31, 9.24], [1.46, 7.31, 11.32], [0.0, 5.85, 11.32], [0.03, 5.85, 13.47], [1.49, 7.33, 13.41], [1.51, 7.28, 15.68], [0.05, 5.86, 15.42], [-1.29, 5.89, 18.62], [1.54, 7.48, 17.56], [1.46, 10.23, 7.24], [-0.01, 8.77, 7.19], [0.0, 8.77, 9.24], [1.46, 10.23, 9.24], [1.46, 10.23, 11.32], [0.0, 8.77, 11.32], [0.02, 8.78, 13.5], [1.49, 10.23, 13.41], [-4.33, 4.45, 15.68], [0.04, 8.79, 15.49], [0.09, 8.79, 17.72], [1.56, 10.1, 17.59], [4.38, 4.38, 7.24], [2.92, 2.92, 7.19], [-2.92, 8.77, 9.24], [4.38, 4.39, 9.24], [4.39, 4.39, 11.32], [2.92, 2.92, 11.32], [-2.9, 8.78, 13.48], [4.42, 4.39, 13.4], [-1.44, 10.27, 15.75], [-2.87, 8.79, 15.44], [-2.83, 8.77, 18.03], [4.47, 4.27, 17.65], [4.38, 7.31, 7.24], [2.92, 5.85, 7.19], [2.92, 5.85, 9.24], [4.38, 7.31, 9.24], [4.39, 7.31, 11.32], [2.92, 5.85, 11.32], [2.95, 5.85, 13.48], [-1.44, 1.47, 13.4], [-1.38, 1.45, 15.73], [2.97, 5.85, 15.43], [1.64, 5.91, 18.57], [-1.37, 1.65, 17.62], [-3.52, 4.91, 31.62], [-2.36, 2.57, 31.14], [-3.52, 4.91, 29.08], [-2.36, 2.57, 28.59], [-1.77, 4.32, 26.9], [1.74, 9.0, 26.9], [-3.53, 4.89, 25.19], [-2.36, 2.57, 24.66], [-3.59, 4.89, 22.69], [-2.4, 2.51, 22.14], [-1.94, 4.31, 20.54], [1.66, 8.93, 20.56], [-0.02, 3.74, 31.62], [1.15, 1.4, 31.14], [-0.02, 3.74, 29.08], [1.15, 1.4, 28.59], [1.74, 3.15, 26.9], [-0.6, 1.99, 26.9], [-0.02, 3.73, 25.19], [1.15, 1.39, 24.71], [-0.05, 3.71, 22.69], [1.11, 1.36, 22.22], [1.68, 3.09, 20.49], [-0.59, 2.16, 20.49], [1.15, 7.25, 31.62], [2.32, 4.91, 31.14], [1.15, 7.25, 29.08], [2.32, 4.91, 28.59], [2.91, 6.66, 26.9], [0.57, 5.49, 26.9], [1.16, 7.26, 25.18], [2.31, 4.91, 24.71], [1.13, 7.2, 22.68], [2.25, 4.86, 22.23], [2.99, 6.47, 20.52], [0.36, 5.44, 20.53], [4.66, 6.08, 31.62], [-0.02, 9.59, 31.14], [4.66, 6.08, 29.08], [-0.02, 9.59, 28.59], [-5.28, 5.49, 26.9], [4.08, 4.32, 26.9], [4.65, 6.08, 25.2], [-0.02, 9.59, 24.67], [4.6, 6.05, 22.73], [-0.08, 9.58, 22.16], [-5.59, 5.59, 20.55], [3.93, 4.04, 20.49], [-2.36, 8.42, 31.62], [-1.19, 6.08, 31.14], [-2.36, 8.42, 29.08], [-1.19, 6.08, 28.59], [-0.6, 7.83, 26.9], [-2.94, 6.66, 26.9], [-2.36, 8.42, 25.19], [-1.18, 6.08, 24.76], [-2.41, 8.37, 22.68], [-1.24, 6.05, 22.31], [-0.59, 7.75, 20.54], [-2.91, 6.62, 20.49]], "largest_force_eV_per_A": 0.053}, "notes_on_the_results": {"warnings": ["The joined cell has rearranged, moving an atom of Al in TiAlN₂ by 1.7 Å, and another search could end elsewhere.", "The crystals have begun to react or mix, and the values include that. These atoms have lost at least half of their shortest bonds to their own crystal, and are bonded to the other: 4 Al of TiAlN₂ (from N to Cu)."]}, "run_times": ["structure search with the learned potential PET-MAD and D3 (156 atoms): 237 s on 16 vCPUs (AMD EPYC).", "r²SCAN+rVV10 relaxation of a slab in our DFT code (156 atoms): 2,196 s on 16 vCPUs (AMD EPYC).", "r²SCAN+rVV10 single point of a slab in our DFT code, 3 runs (156 atoms): 312 to 619 s each on 60 vCPUs (AMD EPYC, Intel Xeon).", "r²SCAN+rVV10 relaxation of a slab in our DFT code, 8 runs (60 to 156 atoms): 50 to 3,809 s each on 16 vCPUs (AMD EPYC, Intel Xeon).", "r²SCAN+rVV10 single point of a slab in our DFT code, 4 runs (60 to 96 atoms): 41 to 117 s each on 16 vCPUs (AMD EPYC)."]}